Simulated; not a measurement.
{"formula": "AlPO4", "space_group": "P2_1", "property": "lattice thermal conductivity", "of": {"temperature_K": 300}, "method": {"name": "the phonons' Boltzmann equation by relaxation times, with three-phonon and isotope scattering, and wave-like tunnelling between branches, on forces from r²SCAN", "program": "The DFT code and phono3py 4.13, with our own scripts for the force constants", "known_error": "In our tests near 300 K, some in PBEsol, crystals that were too anharmonic for this method or had imaginary modes came out at 0.3 to 4 times the measured value."}, "notes": ["An element's sites are numbered in the order in which the structure lists them.", "Wavevectors q are in the reciprocal axes of the conventional cell.", "The remaining notes are on the crystal's structure and ground state.", "A real form can lie above another if it is made at high pressure or temperature. DFT can also misrank two forms, as r²SCAN puts rutile above anatase, and hcp Co above bcc.", "The gap in r²SCAN is typically 20 to 30% too narrow, by our tests."], "caution": "Some of these results are doubtful; see the notes after them.", "values": {"conductivity_W_per_m_K": null}, "structure": {"cell": {"a": 5.091, "b": 8.316, "c": 4.984, "beta": 119.2}, "sites": [["Al", "2a", 0.1709, 0, 0.4251], ["P", "2a", 0.1738, 0.3741, 0.247], ["O", "2a", -0.0557, 0.3855, 0.9057], ["O", "2a", 0.0805, 0.482, 0.4346], ["O", "2a", 0.1923, 0.2005, 0.3494], ["O", "2a", 0.52, 0.9296, 0.7043]], "relaxed_in": "r²SCAN", "starting_structure": "a measured one from the Crystallography Open Database"}, "ground_state": {"method": "r²SCAN", "program": "dft", "energy_above_hull_meV_per_atom": 10, "magnetic_order": "none"}, "notes_on_the_results": {"notes": ["The conductivity isn't settled, since the fitted force constants give imaginary phonons, among them one of 21i cm⁻¹ at q = (1/2, 5/12, 0) (in the Brillouin zone of P2_1), with 72% of its kinetic energy on O (34% on O3 and 18% on O4), 14% on P and 14% on Al, so the crystal may be unstable at 0 K in this method, though the error from the fit or the k-points can be as large in a soft mode.", "With the imaginary modes simply left out, phono3py gives 1.8 W/(m K) at 300 K, as a mean over directions, with principal values from 1.5 to 1.9. That is by relaxation times and tunnelling, and without four-phonon scattering. It may be far off, and counts as no value. In our test in DFT, five real crystals with modes of up to 110i cm⁻¹ came out at 0.3 to 1.9 times their measured conductivities.", "Its harmonic spectrum, by frozen waves, leaves it unsettled whether any mode is imaginary. The lowest came out at 9i cm⁻¹ at q = (0, 0, 1/5).", "The remaining notes are on the crystal's structure and ground state.", "The crystal's relaxation moved far from the starting structure.", "The crystal lies 10 meV per atom above another structure of this formula, a measured one (COD 9010367) in space group P3_121."]}, "run_times": {"this_property": ["Drawing of randomly displaced supercells: 2 s on 4 vCPUs (AMD EPYC).", "r²SCAN single point, 87 runs: from 5 s (36 atoms, 6 k-points) to 49 s (60 atoms, 2×2×2 k-mesh) on 4 vCPUs, summing to 21 min.", "r²SCAN single point, 59 runs: from 4 s to 13 s (both of those: 48 atoms, 2×2×2 k-mesh) on 16 vCPUs (AMD EPYC), summing to 7.2 min.", "r²SCAN DFPT permittivity and Born charges with their ground state (12 atoms, 48 k-points, further k-points of its own for the field's response): 11 s on 16 vCPUs (AMD EPYC).", "phono3py, harmonic phonons, after a fit of force constants to given forces (12 atoms, 693 q-points): 2.6 min on 16 vCPUs (AMD EPYC).", "phono3py, phonon Boltzmann transport by relaxation times with three-phonon scattering, after a fit of force constants to given forces (12 atoms, 693 q-points): 5.4 min on 16 vCPUs (Intel Xeon).", "Together these used 5.5 vCPU-hours."]}}